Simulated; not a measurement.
{"formula": "Rb10Te4Se", "space_group": "I4/m", "property": "orbital make-up of the electronic states", "method": {"name": "r²SCAN+rVV10, with Löwdin's projections of the states", "program": "our DFT code", "known_error": "In our tests on 61 crystals, our DFT code and VASP agreed within 0.05 eV on a centre and 1 point on a share nine times in ten, but another choice of orbitals often changes a share by 10 to 60% of itself, and typically moves a centre by 0.1 eV, or by 0.3 for an early metal's d and 0.7 for a metal's p."}, "notes": ["Our DFT code projects the states on free atoms' orbitals, made orthogonal by Löwdin's method, and our own script averages over energy, so counts and shares are approximate.", "A shell's centre is the mean energy of the middle 80% of its filled states, over all its element's atoms, and its marks are the means around their 10% and 90% points. Its count includes its share of the bonds, so a formally empty shell has one too.", "Energies are from the valence-band top, and states are counted down to −17 eV. A shell may have gaps between its marks, so its centre is a mean and needn't be a level. Weight in a distant band can pull a mark far out, and the centre too.", "The shares of the highest filled and the lowest empty state are means over any states that are degenerate with them. Those within 0.3 eV can differ, since a flatter band nearby can outweigh that state.", "These states are calculated without spin–orbit coupling, which would split Rb 4p, Se 4p and Te 5p.", "The remaining notes are on the crystal's structure and ground state.", "The gap in r²SCAN+rVV10 is typically 20 to 30% too narrow, by our tests.", "With spin–orbit coupling a gap in r²SCAN+rVV10 is usually too narrow, so it needn't be nearer the real one than the gap without."], "caution": "Some of these results are doubtful; see the notes after them.", "structure": {"cell": {"a": 13.238, "c": 8.379}, "sites": [["Rb", "4d", 0, 0.5, 0.25], ["Rb", "16i", 0.0971, 0.194, 0.2416], ["Te", "8h", 0.2022, 0.3993, 0], ["Se", "2a", 0, 0, 0]], "relaxed_in": "r²SCAN+rVV10", "starting_structure": "a calculated one from the Alexandria database"}, "values": {"filled_shells": {"Rb 4p": {"electrons_per_atom": 6.0, "centre_eV": -10.85, "lower_mark_eV": -11.1, "upper_mark_eV": -10.7}, "Te 5s": {"electrons_per_atom": 1.8, "centre_eV": -8.59, "lower_mark_eV": -9.2, "upper_mark_eV": -8.5}, "Te 5p": {"electrons_per_atom": 5.4, "centre_eV": -0.24, "lower_mark_eV": -0.6, "upper_mark_eV": 0.0}, "Se 4p": {"electrons_per_atom": 5.4, "centre_eV": -0.26, "lower_mark_eV": -0.6, "upper_mark_eV": -0.1}}, "shares_within_0.3_eV_of_the_valence_band_top_percent": {"Te 5p": 75, "Se 4p": 19, "the rest": 6}, "shares_within_0.3_eV_of_the_conduction_band_bottom_percent": {"Te 5s": 14, "Te 5p": 3, "Se 4p": 1, "the rest": 82}, "shares_of_the_highest_filled_state_percent": {"Te 5p": 79, "Se 4p": 17, "the rest": 4}, "shares_of_the_lowest_empty_state_percent": {"Te 5s": 15, "the rest": 85}}, "ground_state": {"method": "r²SCAN+rVV10", "program": "our DFT code", "energy_above_hull_meV_per_atom": 10, "magnetic_order": "none"}, "notes_on_the_results": {"notes": ["The highest energy at which Rb 4p holds most of the states is −10.63 eV, and the next band begins 0.60 eV above that.", "The rest of the states lies in shells that aren't named, such as most elements' outer s, or in no orbital, as between the atoms. At the conduction-band bottom it is so large that the named shells are a poor description. Most metals' empty p shells aren't projected on, so their neighbours' counts and shares take in part of that weight."]}, "run_times": {"this_property": ["Our DFT code, r²SCAN+rVV10 single point with density of states (15 atoms, 4×4×4 k-mesh, 8×8×8 k-mesh for the density of states): 44 s on 16 vCPUs (AMD EPYC)."]}}